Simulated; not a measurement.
{"formula": "LuFeO3", "space_group": "Pnma", "property": "relaxed structure and ground state", "method": {"name": "PBE+U (U = 3.5 eV on Fe)", "program": "dft", "in_general": "The crystal is relaxed with density functional theory in a plane-wave PAW code, using PBE+U, with spin. That is PBE, a GGA functional, with Dudarev's U of 2.4 eV on V, 2.8 eV on Cr, 3.9 eV on Mn, 3.5 eV on Fe, 3.32 eV on Co, 6.2 eV on Ni, 4.38 eV on Mo and 6.2 eV on W. DFT starts from a learned potential's guess (PET-MAD or PET-OMat) where that lies near the starting structure, and from the starting structure too where the guess goes far. A few collinear magnetic orders are tried wherever a moment survives, and the relaxation keeps the starting symmetry unless such an order, or an order of the orbitals, lowers it. All this is at 0 K, for perfectly ordered crystals, without zero-point energy, spin–orbit coupling or long-range dispersion forces. Each U acts on the metal's d orbitals, made orthogonal to its neighbours' orbitals. The values are those that Wang et al. use (2021, Sci. Rep. 11, 15496), but we refitted V's, Cr's and Fe's to measured enthalpies, since theirs act on other orbitals and are too strong on these. With a U the d electrons can settle in several states. So where a magnetic ion's electrons have a choice of orbitals, or a magnet has little or no gap, the DFT code searches for the lowest state within the cell. Where its orbitals have less symmetry than the crystal, the atoms are free to follow.", "caveats": ["The reference energies of O₂, F₂, Cl₂ and each metal with a U, and most values of U, were fitted to measured formation enthalpies, which may have included this crystal's."]}, "values": {"volume_Å3_per_atom": 11.3, "density_g_per_cm3": 8.19, "formation_energy_eV_per_atom": -2.734, "band_gap_eV": 2.14, "least_direct_gap_eV": 2.14, "magnetic_order": "antiferromagnetic", "net_spin_moment_μB_per_formula_unit": 0.0, "largest_atomic_spin_moment_μB": 3.83}, "structure": {"cell": {"a": 5.597, "b": 7.692, "c": 5.252}, "sites": [["Lu", "4c", 0.0711, 0.25, 0.4772], ["Fe", "4a", 0, 0, 0], ["O", "4c", 0.4502, 0.25, 0.6264], ["O", "8d", 0.1935, 0.5647, 0.6907]], "relaxed_in": "PBE+U (U = 3.5 eV on Fe)", "starting_structure": "a measured one from the Crystallography Open Database", "before_relaxation": {"space_group": "Pnma", "cell": {"a": 5.547, "b": 7.565, "c": 5.213}, "sites": [["Lu", "4c", 0.0715, 0.25, 0.48], ["Fe", "4a", 0, 0, 0], ["O", "4c", 0.4539, 0.25, 0.6199], ["O", "8d", 0.1929, 0.5621, 0.6893]]}}, "measured": ["Measured at an unlisted temperature: a = 5.547 Å, b = 7.565 Å and c = 5.213 Å (Marezio et al., Acta Crystallographica B 26, 2008, 1970; COD 2107090). The relaxed volume is 3.4% larger. In the measured cell, the relaxed fractional coordinates put every atom within 0.04 Å of its measured place."], "notes_on_the_results": {"notes": ["Relaxed LuFeO₃: space group Pnma, 20 atoms in the primitive cell, 11.30 Å³ per atom, 8.19 g/cm³", "Neighbours: Lu has 8 O (6 at 2.19 to 2.46 and 2 at 2.75 Å) [1 more O at 3.24 Å]. Fe has 6 O (2 at 2.01 and 4 at 2.05 Å) [FeO₆ octahedron]. O1 has 2 Fe at 2.05 Å and 2 Lu at 2.19 and 2.26 Å. O2 has 2 Fe at 2.01 and 2.05 Å and 3 Lu (1 at 2.24, 1 at 2.46 and 1 at 2.75 Å). The shortest Lu–Fe distance is 3.08 Å, Lu–Lu 3.68 Å and Fe–Fe 3.84 Å.", "Formation energy: −2.734 eV per atom, from hcp Lu (space group P6_3/mmc), Fe's fitted energy and O₂'s fitted energy.", "Magnetism: antiferromagnetic, with no net moment. Spins are opposed in all of the Fe–Fe pairs at 3.84 Å and in none at 5.25 Å. The spins form alternating (110) layers, 2.3 Å apart. The pairs that O bridges at over 140° are Fe–O–Fe at 3.84 Å (142°), all opposed. The moments within atomic spheres, whose radii are about 0.4 of each atom's shortest bond and so grow with it, are Fe ±3.83 μB.", "This is the lowest state found from 18 collinear starts. On the structure relaxed from parallel spins, rougher runs with fewer k-points give the states these energies in meV per Fe, by the share of Fe–Fe pairs that are opposed: this order (all at 3.85 Å, none at 5.27 Å and none at 5.45 Å), −223; 5/6 at 3.85 Å, none at 5.27 Å and half at 5.45 Å, −195; 2/3 at 3.85 Å, none at 5.27 Å and all at 5.45 Å, −166; 2/3 at 3.85 Å, none at 5.27 Å and half at 5.45 Å, −154; parallel, 0. With each relaxed and with the full k-points, this state lies 229 meV per Fe below parallel spins. The list leaves out further states, from −152 up.", "Occupations of the d shells' natural orbitals, out of 1 for each spin, with U = 3.5 eV on Fe: Fe, majority 1.00 × 3, 0.99 × 2 and minority 0.31, 0.29, 0.11, 0.10 × 2.", "Band gap (PBE+U): 2.14 eV, direct, at the zone-boundary point k = (0, 0.5, 0.5). Here k is in the reciprocal axes of the conventional cell."]}, "run_times": {"this_calculation": ["PBE+U single point, 23 runs: from 9 s (20 atoms, 72 k-points, light settings) to 62 s (40 atoms, 32 k-points, spin-polarised, light settings) on 4 vCPUs, summing to 11 min.", "PBE+U single point, 7 runs (spin-polarised): from 9 s (20 atoms, 72 k-points, light settings) to 18 s (40 atoms, 32 k-points, light settings) on 16 vCPUs (AMD EPYC), summing to 91 s.", "PBE+U relaxation, 4 runs (20 atoms, spin-polarised): from 8 s (36 k-points, 6 steps) to 48 s (180 k-points, 11 steps) on 16 vCPUs (AMD EPYC), summing to 89 s.", "PBE+U search for the lowest filling of the orbitals (20 atoms, 18 k-points, spin-polarised, light settings): 19 s on 4 vCPUs (AMD EPYC).", "PBE+U single point with band energies, 2 runs (20 atoms, 180 k-points, spin-polarised): 12 s (bands at 20 k-points) and 29 s (bands at 101 k-points) on 16 vCPUs (AMD EPYC).", "Together these used 1.8 vCPU-hours."]}}